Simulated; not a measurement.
{"formula": "Sc6PtAu5", "space_group": "Immm", "property": "Bader charges", "method": {"name": "r²SCAN, with Bader's analysis of the density", "program": "our DFT code", "known_error": "In our tests on over 100 crystals, our DFT code's and VASP's mean charges of an element differed by 0.01 e in the median, and by about 0.3 e at most, in perchlorates, where our DFT code's match a calculation with all the electrons."}, "notes": ["A Bader charge is not an oxidation state: in a salt it's usually smaller, and in an alloy it also counts how the atoms share the space.", "Our own script averages the atoms' charges, and gives any maximum of the density on a bond between two like atoms of a non-metal or metalloid to those atoms.", "Electrons between the atoms, as in an electride, count as an atom's unless the density has a maximum there.", "The values leave out spin–orbit coupling."], "structure": {"cell": {"a": 4.763, "b": 6.734, "c": 14.281}, "sites": [["Sc", "4g", 0, 0.2423, 0], ["Sc", "8l", 0, 0.2542, 0.3366], ["Pt", "2b", 0, 0.5, 0.5], ["Au", "2c", 0.5, 0.5, 0], ["Au", "4i", 0, 0, 0.1726], ["Au", "4j", 0.5, 0, 0.335]], "relaxed_in": "r²SCAN", "starting_structure": "a calculated one from the Alexandria database"}, "values": {"mean_charges_e": {"Sc": 1.66, "Pt": -1.98, "Au": -1.6}, "mean_basin_volumes_Å3": {"Sc": 10.8, "Pt": 28.2, "Au": 27.2}}, "ground_state": {"method": "r²SCAN", "program": "our DFT code", "energy_above_hull_meV_per_atom": 6, "magnetic_order": "none"}, "run_times": {"this_property": ["Our DFT code, r²SCAN single point with Bader charges (12 atoms, 432 k-points): 16 s on 16 vCPUs (AMD EPYC)."]}}